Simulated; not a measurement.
{"film": "amorphous In–Ga–Zn oxide (In:Ga:Zn = 2:1:1)", "defect": "none", "method": "Plane-wave PAW DFT in VASP 6.6.1, with the potentials In_d, Ga_d_GW, Zn, O and H, at 450 eV, in a periodic amorphous cell of about 72 metal atoms, made self-consistent at the one k-point (¼, ¼, ¼). Each run begins with a rough one in PBEsol, which in a charged cell gives a BRMIX warning, as it starts from neutral atoms. Every run is a single point at a structure that r²SCAN relaxed in our DFT code, in a cell that a learned potential had quenched. r²SCAN and LAK are meta-GGAs, and HSE06 is a screened hybrid. A shift is a core electron's binding energy, as XPS sees it, less its element's mean in the perfect cell. An initial-state shift has no hole, and is that of the depth of r²SCAN's 1s level, for the metals too. A shift with the hole comes from the cost in total energy of taking an electron from one atom's O 1s, In 3d, Ga 2p or Zn 2p shell and out of the cell, while the valence electrons relax, without spin, and the atoms and the other core electrons are held. That cost less the 1s level's depth is set against its mean over eight O, or two atoms of that metal, drawn at random from the perfect cell, and the difference is added to the initial-state shift. So a cell's drawn atoms of one element have the same mean shift in every method, and the methods' agreement on the metals is partly by construction. The crystals were relaxed in r²SCAN in VASP, and then run likewise. In, Ga and Zn count as bonded to O within 2.65, 2.35 and 2.5 Å, and to H within 2.45, 2.2 and 2.25, and H to O within 1.3.", "film's_making": "The film is modelled by 8 cubic, periodic and stoichiometric cells of 171 atoms, with no surface and no hydrogen of their own. A learned potential cooled each from a melt, at 10 K/ps from 1,900 to 700 K, at no pressure. r²SCAN relaxed the cells to zero pressure, though a cube keeps a shear stress of about 1 GPa, and aged them: it put a vacancy (neutral, and +2) or a proton at each O, or a hydride beside each metal atom, relaxed, undid that and relaxed again, and kept any form that was over 0.04 eV lower with no O–O or metal–metal bond. A wider search can still find lower ones. A sputtered or ALD film isn't made so, and its structure may differ.", "known_errors": "An initial-state shift can have the wrong sign beside a defect: in our first 450 or so defects, r²SCAN's hole added 0.4 to 1.0 eV at a hydroxyl, and took 0.3 to 1.0 eV from a metal with trapped electrons, 0.2 ± 0.1 from a hydride's metal and 0.1 ± 0.2 from an O beside a vacancy. Beside a charged defect that was alone, with no free carriers, the shifts would be roughly 0.2 eV higher for each positive charge and lower for each negative one, which can be 100% of them, and that isn't added. The few drawn atoms leave the zero of the shifts with a hole unsure by about 0.04 eV, or 8% of a shift of 0.5 eV. In five defects' cells, a cutoff of 600 eV or four k-points moved r²SCAN's shifts by at most 0.01 eV, or 2% of their mean size. Between gases, such shifts were within about 5% of those of PySCF with all electrons, though each metal had only two or three gases. No larger cell was tried, and no second code has repeated a film.", "lab_check": "Against hydroxyls' measured O 1s shifts in eight crystalline hydroxides and oxyhydroxides, r²SCAN's were 14% (0.16 eV) off on average, mostly too small, which passes our bar of 25%. LAK's and HSE06's were 12% off. In amorphous InGaZnO₄, ZnGa₂O₄ and ZnAl₂O₄, seven separations of O 1s from a metal's line, less the same in that metal's own oxide, were 92% (0.23 eV) off in r²SCAN, which misses that bar, though the sources themselves scatter by 0.1 to 0.3 eV. The shifts of metal–metal bonds in GaSe and InSe had the right sign and were 33% too small, but are too few for a test. No shift at a vacancy or a hydride was checked.", "series": "XPS shifts: perfect cells of amorphous In–Ga–Zn oxide (In:Ga:Zn = 2:1:1)", "cell": {"name": "cell 8", "atoms": "In36 Ga18 Zn18 O99", "side_Å": 12.94, "film's_density_g/cm³": 6.1}, "atoms": [{"line": "In 3d of atom 20", "neighbours": "O at 2.07, 2.15, 2.15, 2.17, 2.20 and 2.23 Å; nearest metal Zn at 2.86 Å", "initial-state_shift_in_r²SCAN_eV": -0.63, "shift_with_the_hole_eV": {"r²SCAN": -0.61, "LAK": -0.61, "HSE06": -0.62}}, {"line": "In 3d of atom 24", "neighbours": "O at 2.07, 2.10, 2.12, 2.21 and 2.22 Å; nearest metal Zn at 3.15 Å", "initial-state_shift_in_r²SCAN_eV": -0.07, "shift_with_the_hole_eV": {"r²SCAN": -0.09, "LAK": -0.08, "HSE06": -0.07}}, {"line": "Ga 2p of atom 48", "neighbours": "O at 1.81, 1.83, 1.83 and 1.86 Å; nearest metal Zn at 2.75 Å", "initial-state_shift_in_r²SCAN_eV": -0.48, "shift_with_the_hole_eV": {"r²SCAN": -0.45, "LAK": -0.48, "HSE06": -0.46}}, {"line": "Ga 2p of atom 51", "neighbours": "O at 1.81, 1.85, 1.87 and 1.91 Å; nearest metal In at 3.02 Å", "initial-state_shift_in_r²SCAN_eV": 0.12, "shift_with_the_hole_eV": {"r²SCAN": 0.1, "LAK": 0.13, "HSE06": 0.11}}, {"line": "Zn 2p of atom 56", "neighbours": "O at 1.99, 2.02, 2.04, 2.05 and 2.15 Å; nearest metal Ga at 2.75 Å", "initial-state_shift_in_r²SCAN_eV": -0.62, "shift_with_the_hole_eV": {"r²SCAN": -0.57, "LAK": -0.56, "HSE06": -0.57}}, {"line": "Zn 2p of atom 63", "neighbours": "O at 1.94, 1.96, 1.98 and 2.01 Å; nearest metal Zn at 2.77 Å", "initial-state_shift_in_r²SCAN_eV": -0.29, "shift_with_the_hole_eV": {"r²SCAN": -0.34, "LAK": -0.35, "HSE06": -0.34}}, {"line": "O 1s of atom 81", "neighbours_(and_how_many_O_each_metal_has)": "In at 2.12 Å (5 O), In at 2.19 Å (6 O), In at 2.20 Å (6 O), In at 2.24 Å (6 O)", "initial-state_shift_in_r²SCAN_eV": -0.04, "shift_with_the_hole_eV": {"r²SCAN": -0.19, "LAK": -0.19, "HSE06": -0.19}}, {"line": "O 1s of atom 94", "neighbours_(and_how_many_O_each_metal_has)": "Ga at 1.89 Å (5 O), In at 2.14 Å (6 O), In at 2.18 Å (6 O), In at 2.48 Å (6 O)", "initial-state_shift_in_r²SCAN_eV": -0.05, "shift_with_the_hole_eV": {"r²SCAN": -0.07, "LAK": -0.06, "HSE06": -0.07}}, {"line": "O 1s of atom 103", "neighbours_(and_how_many_O_each_metal_has)": "Ga at 1.85 Å (4 O), Ga at 1.95 Å (4 O), In at 2.19 Å (6 O), Zn at 2.29 Å (4 O)", "initial-state_shift_in_r²SCAN_eV": 0.96, "shift_with_the_hole_eV": {"r²SCAN": 1.0, "LAK": 1.01, "HSE06": 1.03}}, {"line": "O 1s of atom 113", "neighbours_(and_how_many_O_each_metal_has)": "Ga at 1.88 Å (4 O), Zn at 1.98 Å (4 O), Zn at 2.15 Å (5 O), In at 2.23 Å (6 O)", "initial-state_shift_in_r²SCAN_eV": -0.28, "shift_with_the_hole_eV": {"r²SCAN": -0.27, "LAK": -0.3, "HSE06": -0.3}}, {"line": "O 1s of atom 142", "neighbours_(and_how_many_O_each_metal_has)": "Zn at 1.99 Å (4 O), Zn at 2.04 Å (4 O), In at 2.11 Å (4 O), In at 2.23 Å (6 O)", "initial-state_shift_in_r²SCAN_eV": 0.74, "shift_with_the_hole_eV": {"r²SCAN": 0.61, "LAK": 0.61, "HSE06": 0.62}}, {"line": "O 1s of atom 147", "neighbours_(and_how_many_O_each_metal_has)": "Ga at 1.86 Å (5 O), Ga at 1.88 Å (5 O), Zn at 2.10 Å (4 O), In at 2.14 Å (6 O)", "initial-state_shift_in_r²SCAN_eV": 0.61, "shift_with_the_hole_eV": {"r²SCAN": 0.89, "LAK": 0.89, "HSE06": 0.91}}, {"line": "O 1s of atom 166", "neighbours_(and_how_many_O_each_metal_has)": "Ga at 1.83 Å (4 O), Zn at 1.93 Å (5 O), In at 2.25 Å (6 O)", "initial-state_shift_in_r²SCAN_eV": -0.34, "shift_with_the_hole_eV": {"r²SCAN": -0.3, "LAK": -0.3, "HSE06": -0.34}}, {"line": "O 1s of atom 169", "neighbours_(and_how_many_O_each_metal_has)": "Ga at 1.98 Å (5 O), In at 2.11 Å (5 O), In at 2.20 Å (6 O), In at 2.32 Å (6 O)", "initial-state_shift_in_r²SCAN_eV": 0.13, "shift_with_the_hole_eV": {"r²SCAN": 0.05, "LAK": 0.06, "HSE06": 0.06}}], "initial-state_shifts_of_all_its_atoms_in_r²SCAN_eV": {"In": {"atoms": 36, "standard_deviation": 0.29, "least": -0.63, "most": 0.57, "mean_by_neighbours,_where_three_or_more_have_them": {"the 8 with 5 O": 0.05, "the 25 with 6 O": -0.01}}, "Ga": {"atoms": 18, "standard_deviation": 0.28, "least": -0.48, "most": 0.43, "mean_by_neighbours,_where_three_or_more_have_them": {"the 11 with 4 O": -0.02, "the 7 with 5 O": 0.03}}, "Zn": {"atoms": 18, "standard_deviation": 0.32, "least": -0.62, "most": 0.56, "mean_by_neighbours,_where_three_or_more_have_them": {"the 14 with 4 O": 0.11, "the 3 with 5 O": -0.36}}, "O": {"atoms": 99, "standard_deviation": 0.37, "least": -0.91, "most": 1.08, "mean_by_neighbours,_where_three_or_more_have_them": {"the 7 with In2Ga": -0.1, "the 12 with In2GaZn": 0.21, "the 6 with In2Zn2": 0.11, "the 4 with In3": -0.31, "the 12 with In3Ga": 0.11, "the 13 with In3Zn": -0.24, "the 8 with In4": -0.07, "the 6 with InGa2": -0.06, "the 5 with InGa2Zn": 0.54, "the 11 with InGaZn": -0.19, "the 6 with InGaZn2": 0.13}}}, "mean_binding_energy_of_O_1s_less_a_metal_line's,_less_the_same_in_its_crystalline_oxide_eV": {"In 3d, against In₂O₃": {"r²SCAN": 0.07, "LAK": 0.08, "HSE06": 0.07}, "Ga 2p, against β-Ga₂O₃": {"r²SCAN": -0.45, "LAK": -0.42, "HSE06": -0.44}, "Zn 2p, against ZnO": {"r²SCAN": -0.55, "LAK": -0.51, "HSE06": -0.49}}, "mean_seconds_for_one_hole_on_16_vCPUs,_with_the_last_two_starting_from_r²SCAN's_orbitals": {"the start in PBEsol": 254, "r²SCAN": 445, "LAK": 558, "HSE06": 2982}, "run_times": ["r²SCAN ground state, with core levels and field gradients, in VASP (171 atoms): 1,074 s on 16 vCPUs (Intel Xeon).", "single points with a core hole in r²SCAN, then LAK, then HSE06, in VASP, 14 runs (171 atoms): 2,967 to 6,116 s each on 16 vCPUs (AMD EPYC, Intel Xeon).", "LAK ground state, with core levels and field gradients, in VASP (171 atoms): 758 s on 16 vCPUs (AMD EPYC).", "HSE06 ground state, with core levels and field gradients, in VASP (171 atoms): 4,353 s on 16 vCPUs (AMD EPYC)."]}